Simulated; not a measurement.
{"formula": "Ca5Sn4", "space_group": "C2/m", "property": "orbital make-up of the electronic states", "method": {"name": "r²SCAN, with Löwdin's projections of the states", "program": "our DFT code", "known_error": "In our tests on 61 crystals, our DFT code and VASP agreed within 0.05 eV on a centre and 1 point on a share nine times in ten, but another choice of orbitals often changes a share by 10 to 60% of itself, and typically moves a centre by 0.1 eV, or by 0.3 for an early metal's d and 0.7 for a metal's p."}, "notes": ["Our DFT code projects the states on free atoms' orbitals, made orthogonal by Löwdin's method, and our own script averages over energy, so counts and shares are approximate.", "A shell's centre is the mean energy of the middle 80% of its filled states, over all its element's atoms, and its marks are the means around their 10% and 90% points. Its count includes its share of the bonds, so a formally empty shell has one too.", "Energies are from the Fermi level, and states are counted down to −17 eV. A shell may have gaps between its marks, so its centre is a mean and needn't be a level. Weight in a distant band can pull a mark far out, and the centre too.", "Densities of states are of both spins, and are converged to about 5%, except beside narrow peaks and in dips. Those at the Fermi level are averaged over about 0.1 eV, so beside a steep edge they take in its tail.", "The rest of the states lies in shells that aren't named, such as most elements' outer s, or in no orbital, as between the atoms. Most metals' empty p shells aren't projected on, so their neighbours' counts and shares take in part of that weight.", "The empty d shell of Ca is projected on for the shares, and not for the counts.", "The d shell of Ca is wide enough to take in part of the neighbours' states, so its weight at the Fermi level can be too high.", "These states are calculated without spin–orbit coupling, which would split Sn 5p."], "values": {"filled_shells": {"Sn 5s": {"electrons_per_atom": 1.6, "centre_eV": -7.44, "lower_mark_eV": -9.2, "upper_mark_eV": -4.4}, "Sn 5p": {"electrons_per_atom": 3.8, "centre_eV": -2.13, "lower_mark_eV": -4.5, "upper_mark_eV": -0.9}}, "states_at_the_fermi_level_per_eV_per_atom": 0.34, "mean_states_per_eV_per_atom_in_ranges_from_the_fermi_level": {"−1.5 to 0 eV": 0.44, "−0.3 to 0 eV": 0.18, "0 to 0.3 eV": 0.54, "0 to 1.5 eV": 0.6}, "shares_at_the_fermi_level_percent": {"Ca 3d": 51, "Sn 5p": 31, "Sn 5s": 3, "the rest": 14}, "states_at_the_fermi_level_per_eV_per_atom_of_its_element": {"Ca 3d": 0.31, "Sn 5s": 0.023, "Sn 5p": 0.24}}, "structure": {"cell": {"a": 11.394, "b": 4.889, "c": 10.759, "beta": 111.93}, "sites": [["Ca", "2a", 0, 0, 0], ["Ca", "4i", 0.0923, 0, 0.3903], ["Ca", "4i", 0.2439, 0, 0.828], ["Sn", "4i", 0.3749, 0, 0.3889], ["Sn", "4i", 0.4506, 0, 0.1583]], "relaxed_in": "r²SCAN", "starting_structure": "a calculated one from the Alexandria database"}, "ground_state": {"method": "r²SCAN", "program": "our DFT code", "energy_above_hull_meV_per_atom": 23, "magnetic_order": "none"}, "notes_on_the_results": {"notes": ["Within 1.5 eV of the Fermi level the density of states, per eV and atom and averaged over about 0.1 eV, is highest (0.86) at −1.45 eV. Within 1.5 eV of the Fermi level it is lowest (0.13) at −0.30 eV."]}, "run_times": {"this_property": ["Our DFT code, r²SCAN single point with density of states, 2 runs (9 atoms, 8×8×8 k-mesh, 15×15×15 k-mesh for the density of states): 91 to 97 s each on 16 vCPUs (AMD EPYC).", "Of these, the runs added for the analysis of the shells (methods run: r²SCAN) used 24 vCPU-minutes.", "Of these, the runs added for the analysis of the Fermi level (methods run: r²SCAN) used 26 vCPU-minutes.", "A calculation may also rest on runs that weren't added for it."]}}